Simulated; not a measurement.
{"series": "Fluorite oxides with 2 Al on cation sites and 2 F on anion sites, in a cell of 32 formula units, stress-free", "what_changes": "the host", "about": "These values are gathered from the members' own records, and the series may have further members that aren't given here. A pair of members is compared in the methods that have both. The methods disagree on it if two put it in opposite orders, each by more than any stated margin, and it's otherwise too close to tell if one is within that margin. Signs are counted likewise. A percentage is null where the mean size is within the margin. Agreement between methods doesn't show that they're right.", "quantities": [{"quantity": "the monoclinic (P2₁/c) phase's energy over the polar phase's, in meV per formula unit", "methods_and_checks": ["DFT, from structures that the learned potential PET-MAD proposed. Each semilocal functional has its own relaxations, and any other method is a single point on those of r²SCAN+rVV10. The nearest checks against measurements follow, for r²SCAN+rVV10. The tetragonal phase's energy over the monoclinic's at 0 K, against the heats of that change in hot HfO2 and ZrO2: 28% too high on 2 values (mark 30%); the change is 98% off. This missed our marks. Whether the dopants with which one lab found a high remanent polarisation (Y, La, Sr, Ba, Nd, Sm and Er) favour polar over monoclinic HfO2, at 6.25%, more than those with a low one (Al, Ga, In, Mg, Co and Ni): 42 of 42 pairs go the right way. This met our marks. The order within either group wasn't tested. Which way HfO2's phases move with more Y, Sr, Ba, Mg or Ce, against experiment: 5 of 6 go the right way. This met our marks. The wrong one is Mg's."], "members": [{"member": "Hf0.5Zr0.5O2", "r²SCAN+rVV10": -37.7, "r²SCAN": -53.4, "PBEsol": -54.7, "LDA": -43.6, "HSE06": -65.5}, {"member": "HfO2", "r²SCAN+rVV10": -45.0, "r²SCAN": -61.0, "PBEsol": -59.7, "LDA": -49.4, "HSE06": -69.0}, {"member": "ZrO2", "r²SCAN+rVV10": -32.6, "r²SCAN": -47.3, "PBEsol": -49.7, "LDA": -37.4, "HSE06": -60.4}], "agreement": {"margin": 2.0, "all methods": {"on_each_member's_sign": {"agree": 3, "disagree": 0}, "on_each_pair's_order": {"agree": 3, "disagree": 0}}, "r²SCAN against r²SCAN+rVV10": {"on_each_member's_sign": {"agree": 3, "disagree": 0}, "on_each_pair's_order": {"agree": 3, "disagree": 0}, "mean_difference": -15.5, "mean_absolute_difference_as_percent_of_the_mean_size": 40.2, "mean_absolute_difference_in_changes_between_members_as_percent_of_their_mean_size": 10.5}, "PBEsol against r²SCAN+rVV10": {"on_each_member's_sign": {"agree": 3, "disagree": 0}, "on_each_pair's_order": {"agree": 3, "disagree": 0}, "mean_difference": -16.3, "mean_absolute_difference_as_percent_of_the_mean_size": 42.3, "mean_absolute_difference_in_changes_between_members_as_percent_of_their_mean_size": 19.4}, "LDA against r²SCAN+rVV10": {"on_each_member's_sign": {"agree": 3, "disagree": 0}, "on_each_pair's_order": {"agree": 3, "disagree": 0}, "mean_difference": -5.03, "mean_absolute_difference_as_percent_of_the_mean_size": 13.1, "mean_absolute_difference_in_changes_between_members_as_percent_of_their_mean_size": 12.1}, "HSE06 against r²SCAN+rVV10": {"on_each_member's_sign": {"agree": 3, "disagree": 0}, "on_each_pair's_order": {"agree": 3, "disagree": 0}, "mean_difference": -26.5, "mean_absolute_difference_as_percent_of_the_mean_size": 69.0, "mean_absolute_difference_in_changes_between_members_as_percent_of_their_mean_size": 30.6}}}, {"quantity": "the tetragonal (P4₂/nmc) phase's energy over the polar phase's, in meV per formula unit", "methods_and_checks": ["DFT, from structures that the learned potential PET-MAD proposed. Each semilocal functional has its own relaxations, and any other method is a single point on those of r²SCAN+rVV10. The nearest checks against measurements follow, for r²SCAN+rVV10. The tetragonal phase's energy over the monoclinic's at 0 K, against the heats of that change in hot HfO2 and ZrO2: 28% too high on 2 values (mark 30%); the change is 98% off. This missed our marks. Whether the dopants with which one lab found a high remanent polarisation (Y, La, Sr, Ba, Nd, Sm and Er) favour polar over monoclinic HfO2, at 6.25%, more than those with a low one (Al, Ga, In, Mg, Co and Ni): 42 of 42 pairs go the right way. This met our marks. The order within either group wasn't tested. Which way HfO2's phases move with more Y, Sr, Ba, Mg or Ce, against experiment: 5 of 6 go the right way. This met our marks. The wrong one is Mg's."], "members": [{"member": "Hf0.5Zr0.5O2", "note": "Its own record lists a doubt. Of the Hf and Zr that could have eight bonds in the tetragonal cell, fewer keep them in r²SCAN (47%) than in r²SCAN+rVV10 (80%). So that cell has distorted there, and part of the difference between the functionals is one of structure.", "r²SCAN+rVV10": 22.9, "PBEsol": 22.4, "LDA": 13.1, "HSE06": 23.2}, {"member": "HfO2", "r²SCAN+rVV10": 39.2, "r²SCAN": 39.3, "PBEsol": 37.5, "LDA": 32.7, "HSE06": 36.0}, {"member": "ZrO2", "r²SCAN+rVV10": 1.7, "r²SCAN": 5.2, "PBEsol": 3.3, "LDA": -9.5, "HSE06": 7.1}]}, {"quantity": "the polar phase's gap, in eV", "methods_and_checks": ["DFT, from structures that the learned potential PET-MAD proposed. Each semilocal functional has its own relaxations, and any other method is a single point on those of r²SCAN+rVV10. The gap counts a defect's level. The nearest checks against measurements follow. The HSE06 gap, against a film of Hf0.5Zr0.5O2: 6% too high on 1 value (mark 10%). This met our marks."], "members": [{"member": "Hf0.5Zr0.5O2", "r²SCAN+rVV10": 4.61, "r²SCAN": 4.62, "PBEsol": 4.07, "LDA": 4.08, "HSE06": 5.75}, {"member": "HfO2", "r²SCAN+rVV10": 4.96, "r²SCAN": 4.98, "PBEsol": 4.38, "LDA": 4.35, "HSE06": 6.14}, {"member": "ZrO2", "r²SCAN+rVV10": 4.44, "r²SCAN": 4.46, "PBEsol": 3.91, "LDA": 3.91, "HSE06": 5.57}], "agreement": {"margin": 0.03, "all methods": {"on_each_member's_sign": {"agree": 3, "disagree": 0}, "on_each_pair's_order": {"agree": 3, "disagree": 0}}, "r²SCAN against r²SCAN+rVV10": {"on_each_member's_sign": {"agree": 3, "disagree": 0}, "on_each_pair's_order": {"agree": 3, "disagree": 0}, "mean_difference": 0.0167, "mean_absolute_difference_as_percent_of_the_mean_size": 0.4, "mean_absolute_difference_in_changes_between_members_as_percent_of_their_mean_size": 1.9}, "PBEsol against r²SCAN+rVV10": {"on_each_member's_sign": {"agree": 3, "disagree": 0}, "on_each_pair's_order": {"agree": 3, "disagree": 0}, "mean_difference": -0.55, "mean_absolute_difference_as_percent_of_the_mean_size": 11.8, "mean_absolute_difference_in_changes_between_members_as_percent_of_their_mean_size": 9.6}, "LDA against r²SCAN+rVV10": {"on_each_member's_sign": {"agree": 3, "disagree": 0}, "on_each_pair's_order": {"agree": 3, "disagree": 0}, "mean_difference": -0.557, "mean_absolute_difference_as_percent_of_the_mean_size": 11.9, "mean_absolute_difference_in_changes_between_members_as_percent_of_their_mean_size": 15.4}, "HSE06 against r²SCAN+rVV10": {"on_each_member's_sign": {"agree": 3, "disagree": 0}, "on_each_pair's_order": {"agree": 3, "disagree": 0}, "mean_difference": 1.15, "mean_absolute_difference_as_percent_of_the_mean_size": 24.6, "mean_absolute_difference_in_changes_between_members_as_percent_of_their_mean_size": 9.6}}}, {"quantity": "the barrier to uniform reversal by the tetragonal structure, in meV per formula unit", "methods_and_checks": ["DFT, from structures that the learned potential PET-MAD proposed. Each semilocal functional has its own relaxations, and any other method is a single point on those of r²SCAN+rVV10. A barrier is its top over the starting state, so it leaves out the larger climb from any lower structure on the way. Barriers have no measured values. The nearest checks against measurements follow, for r²SCAN+rVV10. The steepest slope of a uniform reversal's energy against its polarisation, on the route where it's least, against the coercive fields along c of (111) HfO2 films with Ce, Y or Zr: 7.7 times as large on 5 values (mark 50%). This missed our marks. Films switch by nuclei and moving walls."], "members": [{"member": "Hf0.5Zr0.5O2", "r²SCAN+rVV10": 58.8, "r²SCAN": 56.6, "PBEsol": 56.5, "LDA": 56.1, "HSE06": 56.3}, {"member": "HfO2", "r²SCAN+rVV10": 71.5, "r²SCAN": 68.2, "PBEsol": 67.8, "LDA": 69.8, "HSE06": 65.8}, {"member": "ZrO2", "r²SCAN+rVV10": 42.5, "r²SCAN": 41.9, "PBEsol": 41.7, "LDA": 41.8, "HSE06": 42.6}], "agreement": {"margin": 2.0, "all methods": {"on_each_member's_sign": {"agree": 3, "disagree": 0}, "on_each_pair's_order": {"agree": 3, "disagree": 0}}, "r²SCAN against r²SCAN+rVV10": {"on_each_member's_sign": {"agree": 3, "disagree": 0}, "on_each_pair's_order": {"agree": 3, "disagree": 0}, "mean_difference": -2.03, "mean_absolute_difference_as_percent_of_the_mean_size": 3.5, "mean_absolute_difference_in_changes_between_members_as_percent_of_their_mean_size": 9.3}, "PBEsol against r²SCAN+rVV10": {"on_each_member's_sign": {"agree": 3, "disagree": 0}, "on_each_pair's_order": {"agree": 3, "disagree": 0}, "mean_difference": -2.27, "mean_absolute_difference_as_percent_of_the_mean_size": 3.9, "mean_absolute_difference_in_changes_between_members_as_percent_of_their_mean_size": 10.0}, "LDA against r²SCAN+rVV10": {"on_each_member's_sign": {"agree": 3, "disagree": 0}, "on_each_pair's_order": {"agree": 3, "disagree": 0}, "mean_difference": -1.7, "mean_absolute_difference_as_percent_of_the_mean_size": 3.0, "mean_absolute_difference_in_changes_between_members_as_percent_of_their_mean_size": 6.9}, "HSE06 against r²SCAN+rVV10": {"on_each_member's_sign": {"agree": 3, "disagree": 0}, "on_each_pair's_order": {"agree": 3, "disagree": 0}, "mean_difference": -2.7, "mean_absolute_difference_as_percent_of_the_mean_size": 4.8, "mean_absolute_difference_in_changes_between_members_as_percent_of_their_mean_size": 20.0}}}, {"quantity": "the barrier to uniform reversal across the cation planes, in meV per formula unit", "methods_and_checks": ["DFT, from structures that the learned potential PET-MAD proposed. Each semilocal functional has its own relaxations, and any other method is a single point on those of r²SCAN+rVV10. A barrier is its top over the starting state, so it leaves out the larger climb from any lower structure on the way. Barriers have no measured values. The nearest checks against measurements follow, for r²SCAN+rVV10. The steepest slope of a uniform reversal's energy against its polarisation, on the route where it's least, against the coercive fields along c of (111) HfO2 films with Ce, Y or Zr: 7.7 times as large on 5 values (mark 50%). This missed our marks. Films switch by nuclei and moving walls."], "members": [{"member": "Hf0.5Zr0.5O2", "r²SCAN+rVV10": 138.4, "r²SCAN": 153.4, "PBEsol": 139.3, "LDA": 133.3, "HSE06": 170.0}, {"member": "HfO2", "r²SCAN+rVV10": 151.7, "r²SCAN": 166.3, "PBEsol": 152.0, "LDA": 147.3, "HSE06": 182.0}, {"member": "ZrO2", "r²SCAN+rVV10": 121.8, "r²SCAN": 136.1, "PBEsol": 123.9, "LDA": 119.0, "HSE06": 155.1}], "agreement": {"margin": 2.0, "all methods": {"on_each_member's_sign": {"agree": 3, "disagree": 0}, "on_each_pair's_order": {"agree": 3, "disagree": 0}}, "r²SCAN against r²SCAN+rVV10": {"on_each_member's_sign": {"agree": 3, "disagree": 0}, "on_each_pair's_order": {"agree": 3, "disagree": 0}, "mean_difference": 14.6, "mean_absolute_difference_as_percent_of_the_mean_size": 10.7, "mean_absolute_difference_in_changes_between_members_as_percent_of_their_mean_size": 2.3}, "PBEsol against r²SCAN+rVV10": {"on_each_member's_sign": {"agree": 3, "disagree": 0}, "on_each_pair's_order": {"agree": 3, "disagree": 0}, "mean_difference": 1.1, "mean_absolute_difference_as_percent_of_the_mean_size": 0.8, "mean_absolute_difference_in_changes_between_members_as_percent_of_their_mean_size": 6.0}, "LDA against r²SCAN+rVV10": {"on_each_member's_sign": {"agree": 3, "disagree": 0}, "on_each_pair's_order": {"agree": 3, "disagree": 0}, "mean_difference": -4.1, "mean_absolute_difference_as_percent_of_the_mean_size": 3.0, "mean_absolute_difference_in_changes_between_members_as_percent_of_their_mean_size": 7.7}, "HSE06 against r²SCAN+rVV10": {"on_each_member's_sign": {"agree": 3, "disagree": 0}, "on_each_pair's_order": {"agree": 3, "disagree": 0}, "mean_difference": 31.7, "mean_absolute_difference_as_percent_of_the_mean_size": 23.1, "mean_absolute_difference_in_changes_between_members_as_percent_of_their_mean_size": 10.0}}}, {"quantity": "the barrier on the lowest free path found, in meV per formula unit", "methods_and_checks": ["DFT, from structures that the learned potential PET-MAD proposed. Each semilocal functional has its own relaxations, and any other method is a single point on those of r²SCAN+rVV10. A barrier is its top over the starting state, so it leaves out the larger climb from any lower structure on the way. On a free path the rows of atoms needn't reverse in step, so its barrier depends on the cell's size. The main method is r²SCAN+rVV10. The other methods have only the saddle that is highest in the main one. Barriers have no measured values. The nearest checks against measurements follow, for r²SCAN+rVV10. The steepest slope of a uniform reversal's energy against its polarisation, on the route where it's least, against the coercive fields along c of (111) HfO2 films with Ce, Y or Zr: 7.7 times as large on 5 values (mark 50%). This missed our marks. Films switch by nuclei and moving walls."], "members": [{"member": "Hf0.5Zr0.5O2", "r²SCAN": 44.2, "PBEsol": 44.7, "LDA": 43.2}, {"member": "HfO2", "r²SCAN+rVV10": 63.2, "PBEsol": 60.4, "LDA": 59.6}, {"member": "ZrO2", "r²SCAN+rVV10": 33.5, "r²SCAN": 31.2, "PBEsol": 35.0, "LDA": 35.5, "HSE06": 32.2}]}, {"quantity": "the polarisation that reverses by the tetragonal structure, in μC/cm²", "methods_and_checks": ["DFT, from structures that the learned potential PET-MAD proposed. Each semilocal functional has its own relaxations, and any other method is a single point on those of r²SCAN+rVV10. The nearest checks against measurements follow, for r²SCAN+rVV10. The polarisation by the tetragonal route, against spontaneous ones inferred from Y-doped HfO2 films: 12% off on 3 values (mark 20%). This met our marks. That polarisation, against √3 times the remanent one of (111) HfO2 films with Ce, Y or Zr: 2.1 times as large on 5 values (mark 20%); the changes are 46% off; 2 of 2 go the right way. This missed our marks. A remanent value counts only the part of a film that is polar and switches."], "members": [{"member": "Hf0.5Zr0.5O2", "r²SCAN+rVV10": 47.5, "r²SCAN": 45.1, "PBEsol": 48.4, "LDA": 51.2}, {"member": "HfO2", "r²SCAN+rVV10": 47.1, "r²SCAN": 44.6, "PBEsol": 47.9, "LDA": 51.2}, {"member": "ZrO2", "r²SCAN+rVV10": 44.3, "r²SCAN": 41.4, "PBEsol": 45.8, "LDA": 48.7}], "agreement": {"margin": 0.3, "all methods": {"on_each_member's_sign": {"agree": 3, "disagree": 0}, "on_each_pair's_order": {"agree": 2, "disagree": 0, "too_close_to_tell": 1}}, "r²SCAN against r²SCAN+rVV10": {"on_each_member's_sign": {"agree": 3, "disagree": 0}, "on_each_pair's_order": {"agree": 3, "disagree": 0}, "mean_difference": -2.6, "mean_absolute_difference_as_percent_of_the_mean_size": 5.6, "mean_absolute_difference_in_changes_between_members_as_percent_of_their_mean_size": 15.6}, "PBEsol against r²SCAN+rVV10": {"on_each_member's_sign": {"agree": 3, "disagree": 0}, "on_each_pair's_order": {"agree": 3, "disagree": 0}, "mean_difference": 1.07, "mean_absolute_difference_as_percent_of_the_mean_size": 2.3, "mean_absolute_difference_in_changes_between_members_as_percent_of_their_mean_size": 21.9}, "LDA against r²SCAN+rVV10": {"on_each_member's_sign": {"agree": 3, "disagree": 0}, "on_each_pair's_order": {"agree": 2, "disagree": 0, "too_close_to_tell": 1}, "mean_difference": 4.07, "mean_absolute_difference_as_percent_of_the_mean_size": 8.8, "mean_absolute_difference_in_changes_between_members_as_percent_of_their_mean_size": 21.9}}}, {"quantity": "the polarisation that reverses across the cation planes, in μC/cm²", "methods_and_checks": ["DFT, from structures that the learned potential PET-MAD proposed. Each semilocal functional has its own relaxations, and any other method is a single point on those of r²SCAN+rVV10. The nearest checks against measurements follow, for r²SCAN+rVV10. The polarisation by the tetragonal route, against spontaneous ones inferred from Y-doped HfO2 films: 12% off on 3 values (mark 20%). This met our marks. That polarisation, against √3 times the remanent one of (111) HfO2 films with Ce, Y or Zr: 2.1 times as large on 5 values (mark 20%); the changes are 46% off; 2 of 2 go the right way. This missed our marks. A remanent value counts only the part of a film that is polar and switches."], "members": [{"member": "Hf0.5Zr0.5O2", "r²SCAN+rVV10": 71.8, "r²SCAN": 73.4, "PBEsol": 71.2, "LDA": 70.5}, {"member": "HfO2", "r²SCAN+rVV10": 72.0, "r²SCAN": 73.4, "PBEsol": 71.1, "LDA": 70.2}, {"member": "ZrO2", "r²SCAN+rVV10": 71.5, "r²SCAN": 73.4, "PBEsol": 70.8, "LDA": 70.2}], "agreement": {"margin": 0.3, "all methods": {"on_each_member's_sign": {"agree": 3, "disagree": 0}, "on_each_pair's_order": {"agree": 0, "disagree": 0, "too_close_to_tell": 3}}, "r²SCAN against r²SCAN+rVV10": {"on_each_member's_sign": {"agree": 3, "disagree": 0}, "on_each_pair's_order": {"agree": 0, "disagree": 0, "too_close_to_tell": 3}, "mean_difference": 1.63, "mean_absolute_difference_as_percent_of_the_mean_size": 2.3, "mean_absolute_difference_in_changes_between_members_as_percent_of_their_mean_size": 100.0}, "PBEsol against r²SCAN+rVV10": {"on_each_member's_sign": {"agree": 3, "disagree": 0}, "on_each_pair's_order": {"agree": 0, "disagree": 0, "too_close_to_tell": 3}, "mean_difference": -0.733, "mean_absolute_difference_as_percent_of_the_mean_size": 1.0, "mean_absolute_difference_in_changes_between_members_as_percent_of_their_mean_size": 60.0}, "LDA against r²SCAN+rVV10": {"on_each_member's_sign": {"agree": 3, "disagree": 0}, "on_each_pair's_order": {"agree": 0, "disagree": 0, "too_close_to_tell": 3}, "mean_difference": -1.47, "mean_absolute_difference_as_percent_of_the_mean_size": 2.0, "mean_absolute_difference_in_changes_between_members_as_percent_of_their_mean_size": 100.0}}}]}